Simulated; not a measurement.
{"formula": "Zn2InGa", "space_group": "Cmcm", "property": "relaxed structure and formation energy", "method": {"name": "r²SCAN", "program": "dft", "known_error": "On alloys and other crystals with few anions or none in our tests, it missed measured formation enthalpies by 0.05 eV per atom and volumes by 1.5% on average. Its competing phases and elements may have used any of our builds. Put on one zero, their energies agreed within 0.13 meV per atom in nine of ten, but about one magnetic run in fifty ended in another state."}, "notes": ["A learned potential took the relaxation's first steps, and DFT finished it. No distortion of lower symmetry was looked for, except any that an order of spins or orbitals brings, so the crystal may be unstable against one.", "The hull is built from a list of measured and predicted phases of these elements, in the same method. Most of those were relaxed by a learned potential and then loosely by DFT, which in a few left the potential's cell as it was.", "The states at the Fermi level are averaged over about 0.1 eV.", "The formation energy is relative to hcp Zn, tetragonal In and α-Ga.", "Our list of phases has no other structure of this formula, so none was compared."], "caution": "Some of these results are doubtful; see the notes after them.", "structure": {"cell": {"a": 4.106, "b": 10.376, "c": 6.945}, "sites": [["Zn", "8f", 0, 0.1264, 0.0591], ["In", "4c", 0, 0.4507, 0.25], ["Ga", "4c", 0, 0.7392, 0.25]], "relaxed_in": "r²SCAN", "before_relaxation": {"source": "a calculated one from the Alexandria database", "space_group": "Cmcm", "cell": {"a": 4.318, "b": 10.275, "c": 7.023}, "sites": [["Zn", "8f", 0, 0.126, 0.0579], ["In", "4c", 0, 0.4374, 0.25], ["Ga", "4c", 0, 0.7271, 0.25]]}}, "values": {"formation_energy_eV_per_atom": 0.088, "energy_above_hull_meV_per_atom": 92, "cohesive_energy_eV_per_atom": 1.96, "band_gap_eV": 0.0, "states_at_fermi_level_per_eV_per_atom": 0.32, "unenhanced_sommerfeld_coefficient_mJ_per_K2_per_mol_of_atoms": 0.76, "density_g_per_cm3": 7.08, "volume_Å3_per_atom": 18.49, "magnetic_order": "none", "dimensions_of_bonding": 3, "is_polar": false, "nearest_neighbours_Å": {"Zn–Ga": 2.56, "In–Ga": 2.99}, "neighbours": {"Zn": "3 Ga (1 at 2.56 and 2 at 2.71 Å), 2 Zn at 2.65 and 2.75 Å and 4 In (2 at 3.05 and 2 at 3.08 Å)", "In": "3 Ga (1 at 2.99 and 2 at 3.00 Å), 8 Zn (4 at 3.05 and 4 at 3.08 Å) and 2 In at 3.62 Å [2 more Zn at 3.62 Å]", "Ga": "6 Zn (2 at 2.56 and 4 at 2.71 Å) and 3 In (1 at 2.99 and 2 at 3.00 Å)"}, "lowest_mixture_of_other_formulas": [{"formula": "ZnIn2", "space_group": "Fm-3m", "share_of_atoms": 0.375, "formation_energy_eV_per_atom": -0.011, "structure_is_from": "Alexandria"}, {"formula": "Zn", "share_of_atoms": 0.375}, {"formula": "Ga", "share_of_atoms": 0.25}], "energy_above_that_mixture_meV_per_atom": 92}, "notes_on_the_results": {"notes": ["In a separate calculation of its elastic constants at 0 K, a strain lowered the structure's energy, so it came out mechanically unstable. These values are for it undistorted.", "No lower state came from starting with parallel spins."]}, "run_times": {"relaxation_and_ground_state": ["The learned potential PET-MAD, first guess at the structure, which DFT may not use (8 atoms): 14 s on 4 vCPUs (AMD EPYC).", "r²SCAN single point, 5 runs (8 atoms): from 10 s (72 k-points, spin-polarised) to 18 s (600 k-points) on 4 vCPUs (AMD EPYC), summing to 67 s.", "r²SCAN relaxation, 2 runs (8 atoms): 8 s (300 k-points, 5 steps) and 17 s (600 k-points, 8 steps) on 16 vCPUs (AMD EPYC).", "r²SCAN single point with band energies (8 atoms, 288 k-points, bands at 261 k-points): 7 s on 16 vCPUs (AMD EPYC).", "Together these used 14 vCPU-minutes."]}}